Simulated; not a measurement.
{"formula": "SrNiRu2O8", "space_group": "C2/m", "property": "Mössbauer parameters", "of": {"nucleus": "99Ru"}, "method": {"name": "r²SCAN", "program": "dft", "known_error": "In our tests its isomer shifts missed 11 measured ones by 0.06 mm/s on average, of a range of 1.9."}, "notes": ["Those differ slightly, which adds to the error of any difference between the runs, and can by itself fail a check.", "The parameters are for atoms at rest. Velocities are for the γ ray of 89.4 keV. They are calculated without the U, on the structure and in the magnetic order that r²SCAN+U gave. The coupling is eQVzz, for the excited level's tabulated quadrupole moment Q of +231 mb (Stone, IAEA, INDC(NDS)-0833, 2021).", "The hyperfine field rests on the calculated magnetic order, leaves out its orbital and dipolar parts, which can be as large, and isn't given as a value. In our tests on two oxides, with parallel spins, it was 0.9 and 2.9 times the measured one.", "The isomer shift is against Ru metal, from the density at the nucleus by a straight line that is fitted to the measured shifts of 11 sites. Four of those are complex ions, which we calculated in salts of our own choice. We haven't compared this nucleus's calculated couplings with measured ones.", "The gradients are those of the magnetic state, whose order, uneven filling of the orbitals or slight distortion can give a site a gradient or an asymmetry that the structure's symmetry forbids.", "The gradient at Ru depends on how its open d shell is filled, which spin–orbit coupling, left out here, can change. In our tests on four salts of Fe with nearly degenerate d orbitals, the splittings were mostly 1.6 to 3 times too large.", "The remaining notes are on the crystal's structure and ground state.", "r²SCAN+U can choose the wrong magnetic order, or give one to a crystal that really has none."], "caution": "The crystal's structure or ground state is in some doubt; see the notes after the results.", "values": {"sites": {"Ru": {"isomer_shift_mm_per_s": 0.42, "quadrupole_coupling_mm_per_s": 0.38, "Vzz_1e21_V_per_m2": 4.9, "asymmetry": 0.04, "Vzz_axis": "at 75° to its shortest bond (to O)", "contact_hyperfine_field_T": null}}}, "structure": {"cell": {"a": 8.348, "b": 5.755, "c": 7.321, "beta": 94.07}, "sites": [["Sr", "2a", 0, 0, 0], ["Ni", "2c", 0, 0, 0.5], ["Ru", "4i", 0.3792, 0, 0.7126], ["O", "4i", 0.2374, 0, 0.5249], ["O", "4i", 0.2962, 0, 0.9275], ["O", "8j", 0.0051, 0.2391, 0.2926]], "relaxed_in": "r²SCAN+U (U = 2.4 eV on Ni)", "starting_structure": "a calculated one from the Alexandria database"}, "ground_state": {"method": "r²SCAN+U", "program": "dft", "energy_above_hull_meV_per_atom": 102, "magnetic_order": "antiferromagnetic"}, "notes_on_the_results": {"notes": ["At Ru the calculation gives a contact hyperfine field of size 28.3 T.", "By Löwdin's projections, Ru's d orbitals hold 5.97 electrons, and dxy + dx²−y² − (dxz + dyz)/2 − dz² is −0.01, with z along the axis of Vzz. These counts move charge from anions to cations, so they compare only between sites with like neighbours, and to about 0.03 electron. A positive imbalance makes Vzz more positive, but uneven p orbitals, which aren't counted, often outweigh it.", "The remaining notes are on the crystal's structure and ground state.", "The crystal has moments on Ru, which has no U, and in our tests on such compounds the gap in r²SCAN+U was typically a third of HSE06's.", "The ground state leaves out spin–orbit coupling, which is strong on Ru, and can change or remove the moments, and with them the order and any gap."]}, "run_times": {"this_property": ["r²SCAN single point (24 atoms, 30 k-points, spin-polarised): 41 s on 4 vCPUs (AMD EPYC).", "r²SCAN single point (24 atoms, 120 k-points, spin-polarised): 20 s on 16 vCPUs (AMD EPYC).", "r²SCAN single point with electric field gradients (24 atoms, 120 k-points, spin-polarised): 29 s on 16 vCPUs (AMD EPYC).", "r²SCAN single point (24 atoms, 120 k-points, spin-polarised): 30 s on 16 vCPUs (AMD EPYC).", "Together these used 24 vCPU-minutes."]}}